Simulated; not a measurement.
{"formula": "Ba11InSb9", "space_group": "Iba2", "property": "refractive index and optical absorption", "method": {"name": "r²SCAN+rVV10 by independent particles, moved to HSE06's gap, without excitons, local fields, phonons or spin–orbit coupling", "program": "dft", "known_error": "In our tests on 54 crystals with direct gaps over 1.2 eV, it missed the refractive index measured below the gap by 3% on average, while Abbe numbers were about a quarter too high, and absorption near the edge was often only half the measured."}, "notes": ["Local fields, which are strong in a molecule or a molecular ion, would lower the index most along its bonds, and can halve the birefringence. If p, d or f levels of Sb form a band edge, spin–orbit coupling mixes them, which can brighten a weak or forbidden transition, though not one that parity forbids, and can shrink the spread between polarisations.", "The onsets share the error of HSE06's gap. In our tests on 150 semiconductors to which it gave 1 to 4 eV, HSE06 missed the measured gap by 0.3 eV on average, and was up to about 1 eV too narrow in ionic ones.", "Coordinates of k are in the reciprocal axes of the conventional cell.", "The remaining notes are on the crystal's structure and ground state.", "Without spin–orbit coupling, a narrow gap in r²SCAN+rVV10 of a compound of Sb, Te, Hg or Tl can be too wide as well as too narrow."], "caution": "Some of these results are doubtful; see the notes after them.", "structure": {"cell": {"a": 13.026, "b": 13.701, "c": 18.47}, "sites": [["Ba", "4a", 0, 0, 0], ["Ba", "8c", 0.0724, 0.2767, 0.0258], ["Ba", "8c", 0.0933, 0.2702, 0.3397], ["Ba", "8c", 0.156, 0.1706, 0.6821], ["Ba", "8c", 0.1842, 0.446, 0.5554], ["Ba", "8c", 0.1864, 0.4397, 0.8146], ["In", "4a", 0, 0, 0.2887], ["Sb", "4b", 0, 0.5, 0.4321], ["Sb", "8c", 0.0325, 0.4006, 0.1863], ["Sb", "8c", 0.1226, 0.1112, 0.1811], ["Sb", "8c", 0.1419, 0.1343, 0.8695], ["Sb", "8c", 0.1795, 0.1786, 0.4998]], "relaxed_in": "r²SCAN+rVV10", "starting_structure": "a guess, made by putting other elements into another crystal's structure, and relaxing or resizing it with learned potentials"}, "values": {"refractive_index_at_long_wavelengths": 3.27, "electronic_permittivity": 10.7, "refractive_index_at_589_nm": 3.91, "refractive_index_at_589_nm_by_polarisation": {"along a": 3.78, "along b": 4.19, "along c": 3.76}, "birefringence_at_long_wavelengths": 0.074, "birefringence_at_589_nm": 0.431, "abbe_number": null, "onset_of_direct_absorption_at_1_per_μm_eV": 1.4, "onset_above_band_gap_eV": 0.16, "onset_of_direct_absorption_at_10_per_μm_eV": 1.65, "direct_absorption_at_589_nm_per_μm": 29, "efficiency_of_an_ideal_solar_cell_0.5_μm_thick_by_direct_absorption_percent": 28.3}, "ground_state": {"method": "r²SCAN+rVV10", "program": "dft", "energy_above_hull_meV_per_atom": 0, "magnetic_order": "none"}, "notes_on_the_results": {"notes": ["Every transition is moved up by 0.25 eV, which makes the least direct gap 1.35 eV, as in HSE06. The band gap in HSE06 is 1.24 eV, and without phonons nothing is absorbed between the two.", "The transition across r²SCAN+rVV10's least direct gap, at a point near k = (0, 0.19, 0), is weak: its Kane energy 2|p|²/m is 0.65 eV, as a mean over polarisations (0.00 along a, 0.25 along b and 1.7 along c). The first transition at that point whose mean Kane energy is 1 eV or more lies 0.31 eV higher.", "Some polarisation reaches 1 per μm at 1.36 eV, and at 1.50 eV all of them do, a spread of 0.14 eV. By axis, it is first reached at 1.47 eV along a, 1.50 eV along b and 1.36 eV along c.", "Up to 8 eV, the mean ε₂, smoothed by 0.1 eV, has a peak of 13 at 2.5 eV.", "Light of 589 nm lies above the direct gap, so the index there is the real part of a complex one, which we haven't tested and which can change fast with the wavelength. The mean index doesn't rise from 656 nm to 486, where it is 4.13 and 3.44, so it has no Abbe number.", "Sunlight (AM1.5G) offers 38.1 mA/cm² above the band gap of 1.24 eV, of which a film 500 nm thick on a mirror, with no reflection at its front, absorbs 32.7 by direct transitions. With only the radiative loss of a perfect absorber with that gap, a film's efficiency would be 28.3%.", "Spin–orbit coupling, which is left out, narrows the least direct gap by 0.11 eV, and may move the onsets by as much."]}, "run_times": {"this_property": ["HSE06 single point with band energies (42 atoms, 4 k-points, bands at 4 k-points): 3.0 min on 32 vCPUs (Intel Xeon).", "r²SCAN+rVV10 single point with independent-particle optics (42 atoms, 16 k-points, 642 bands, k·p interpolation between the k-points): 2.9 min on 16 vCPUs (AMD EPYC).", "r²SCAN+rVV10 single point with independent-particle optics (42 atoms, 16 k-points, 1 k-point for the optics, 183 empty bands): 3.2 min on 16 vCPUs (Intel Xeon).", "Together these used 3.2 vCPU-hours."]}}